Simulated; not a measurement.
{"formula": "YAg2Zn2", "space_group": "I4/mmm", "property": "electric field gradients and quadrupole couplings", "method": {"name": "r²SCAN", "program": "dft", "known_error": "In our tests on 74 crystals, 83 quadrupole couplings of various elements lay typically 10% from the measured ones, and within 25% four times in five, though small ones can be far off."}, "notes": ["The gradients are for atoms at rest. Vzz is the tensor's principal value of largest size. A coupling is the size of eQVzz/h, for the isotope's tabulated quadrupole moment Q (Stone, IAEA, INDC(NDS)-0833, 2021)."], "caution": "Some of these results are doubtful; see the notes after them.", "values": {"sites": {"Y": {"Vzz_1e21_V_per_m2": 3.64, "asymmetry": 0.0}, "Ag": {"Vzz_1e21_V_per_m2": -4.14, "asymmetry": 0.0}, "Zn": {"Vzz_1e21_V_per_m2": -1.61, "asymmetry": 0.0, "Vzz_axis": "along c (towards a neighbouring Zn)", "isotope": "67Zn", "quadrupole_coupling_size_MHz": 4.74, "highest_NQR_line_MHz": 1.42}}}, "structure": {"cell": {"a": 4.106, "c": 11.382}, "sites": [["Y", "2a", 0, 0, 0], ["Ag", "4d", 0, 0.5, 0.25], ["Zn", "4e", 0, 0, 0.3937]], "relaxed_in": "r²SCAN", "starting_structure": "a calculated one from the Alexandria database"}, "ground_state": {"method": "r²SCAN", "program": "dft", "energy_above_hull_meV_per_atom": 72, "magnetic_order": "none"}, "notes_on_the_results": {"notes": ["At Y and Ag, a coarser mesh of k-points may change the gradient by up to a quarter, or by 0.04 × 10²¹ V/m² where it is small."]}, "run_times": {"this_property": ["r²SCAN single point with electric field gradients, 2 runs (5 atoms): 20 s (1,944 k-points) and 33 s (4,000 k-points) on 4 vCPUs (Intel Xeon)."]}}